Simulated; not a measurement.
{"formula": "P4O10", "space_group": "I-43m", "property": "relaxed structure and ground state", "method": {"name": "r²SCANh", "program": "dft", "in_general": "The crystal is relaxed with density functional theory in a plane-wave PAW code, using r²SCANh, a hybrid of r²SCAN with a tenth of exact exchange, with spin. DFT starts from a learned potential's guess (PET-MAD or PET-OMat) where that lies near the starting structure, and from the starting structure too where the guess goes far. A few collinear magnetic orders are tried wherever a moment survives, and the relaxation keeps the starting symmetry unless such an order lowers it. All this is at 0 K, for perfectly ordered crystals, without zero-point energy, spin–orbit coupling, a Hubbard U or long-range dispersion forces. Here r²SCAN relaxes each crystal first and searches its magnetic orders. r²SCANh then relaxes it again on a coarser k-mesh, and its energy is corrected to the usual mesh by the change that r²SCAN shows between the two. That leaves an error of about 2 meV per atom in an insulator, and up to 20 in a metal. Where both functionals give a crystal no moments and a gap of over 0.15 eV, and r²SCAN shows that the coarser mesh displaces its structure, that is corrected in the same way."}, "notes": ["Its formula, as written here, counts as 2 formula units."], "values": {"volume_Å3_per_atom": 17.25, "density_g_per_cm3": 1.95, "formation_energy_eV_per_atom": -2.098, "band_gap_eV": 7.67, "least_direct_gap_eV": 7.81, "magnetic_order": "none"}, "structure": {"cell": {"a": 7.846}, "sites": [["P", "8c", 0.1262, 0.1262, 0.1262], ["O", "8c", 0.2317, 0.2317, 0.2317], ["O", "12e", 0.2236, 0, 0]], "relaxed_in": "r²SCANh", "starting_structure": "a measured one from the Crystallography Open Database", "before_relaxation": {"space_group": "R3c", "cell": {"a": 10.229, "c": 13.526}, "sites": [["P", "6a", 0, 0, 0], ["P", "18b", 0.0152, 0.1641, 0.1688], ["O", "6a", 0, 0, 0.3883], ["O", "18b", 0.0169, 0.1468, 0.0515], ["O", "18b", 0.0275, 0.2974, 0.207], ["O", "18b", 0.1417, 0.0169, 0.7004]]}}, "measured": ["The calculation began from the structure of COD 2310555 (Cruickshank, Acta Crystallographica 17, 677, 1964)."], "notes_on_the_results": {"notes": ["Relaxed P₄O₁₀ (its formula unit is taken as P₂O₅): space group I-43m, 14 atoms in the primitive cell, 17.25 Å³ per atom, 1.95 g/cm³", "The crystal began in space group R3c with 28 atoms in the primitive cell, and ended within 0.03 Å of this higher symmetry.", "Neighbours: P has 4 O (1 at 1.43 and 3 at 1.60 Å). O1 has 1 P at 1.43 Å. O2 has 2 P at 1.60 Å (123° apart).", "The strongest bonds, judged by their lengths, form separate P₄O₁₀ groups, and the shortest contact between those is O–O at 3.00 Å.", "DFT ends in this structure both from the starting structure and from a learned potential's guess. Those two relaxations were in r²SCAN, from whose result r²SCANh went on.", "Formation energy: −2.098 eV per atom, from black P (space group Cmce; measured enthalpies usually start from red P or else from white P, which lies higher) and O₂ molecules.", "Magnetism: no moments.", "r²SCAN had relaxed the crystal to 17.31 Å³ per atom.", "The first relaxation, in r²SCAN, raised the starting structure's symmetry, so r²SCANh began with the higher symmetry.", "Band gap (r²SCANh): 7.67 eV, indirect, from H to Γ. The least direct gap is 7.81 eV, at Γ. On this structure r²SCAN's gap is 6.73 eV, and its least direct gap is 6.86 eV."]}, "run_times": {"this_calculation": ["r²SCAN single point, 4 runs: from 16 s (28 atoms, 2×2×2 k-mesh) to 41 s (28 atoms, 3×3×3 k-mesh, spin-polarised) on 4 vCPUs (Intel Xeon), summing to 2.2 min.", "r²SCAN single point (28 atoms, 108 k-points): 9 s on 16 vCPUs (Intel Xeon).", "r²SCAN relaxation, 6 runs (28 atoms): from 6 s (3×3×3 k-mesh, 2 steps) to 42 s (3×3×3 k-mesh, 17 steps) on 16 vCPUs (AMD EPYC), summing to 92 s.", "r²SCANh relaxation (28 atoms, 2×2×2 k-mesh, 5 steps): 57 s on 16 vCPUs (AMD EPYC).", "r²SCAN single point with band energies, 2 runs (14 atoms, 32 k-points): 8 s (bands at 32 k-points) and 14 s (bands at 6 k-points) on 4 vCPUs.", "r²SCANh single point with band energies, 2 runs (14 atoms, 3×3×3 k-mesh, bands at 1 k-point): 10 to 14 s each on 16 vCPUs.", "Together these used 59 vCPU-minutes."]}}